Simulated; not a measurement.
{"formula": "KMnIrO6", "space_group": "P312", "property": "magnetocrystalline anisotropy and orbital moments", "method": {"name": "r²SCAN with spin–orbit coupling, by second variation with a local stand-in for r²SCAN's exchange–correlation kernel in the spins' response", "program": "dft", "known_error": "On 20 ferromagnetic metals in our tests, given their measured structures and orders, it had the measured easy direction for 15 and the anisotropy constant within a factor of two for 10, but another order can reverse its sign."}, "notes": ["These values belong to the calculated collinear order, which may well not be the real one, and another order would have others.", "The finest k-mesh has 2,048 points, with 147 empty bands and a smearing of 0.1 eV.", "The remaining notes are on the crystal's structure and ground state.", "Without a U, r²SCAN can turn an insulating oxide or halide with moments into a metal.", "The magnetic orders were compared without spin–orbit coupling, which is strong on Ir, and can change which is lowest.", "r²SCAN can give a metal moments that are too large, or that the real one lacks, and can choose the wrong order."], "caution": "The crystal's structure or ground state is in some doubt; see the notes after the results.", "structure": {"cell": {"a": 5.054, "c": 5.931}, "sites": [["K", "1a", 0, 0, 0], ["Mn", "1d", "1/3", "2/3", 0.5], ["Ir", "1f", "2/3", "1/3", 0.5], ["O", "6l", 0.0035, 0.3881, 0.6758]], "relaxed_in": "r²SCAN", "starting_structure": "a calculated one from the Alexandria database"}, "values": {"anisotropy_constant_MJ_per_m3": null}, "ground_state": {"method": "r²SCAN", "program": "dft", "energy_above_hull_meV_per_atom": 75, "magnetic_order": "antiferromagnetic", "kind_of_order_is_decided_in_this_method": false}, "notes_on_the_results": {"notes": ["None of the figures below is given as a value, since it is an oxide or a halide that comes out as a metal, which is often false and then spoils the anisotropy.", "Spin–orbit coupling is added to the collinear state by second variation. In r²SCAN the spin moments within atomic spheres are Mn ±2.30, Ir ±0.65, O ±0.10 μB. The magnetic atoms are taken to be those of Mn and Ir.", "The easy axis comes out as c. Spins at right angles to it, along [1 −1 0], cost 9.48 meV per magnetic atom more, so K = 23.15 MJ/m³, to within about 0.74 from the k-points and their smearing.", "Orbital moments within atomic spheres, in second variation, with the spins along c and then along [1 −1 0], and positive where parallel to the atom's spin: Mn −0.051 and −0.021; Ir −0.098 and −0.073; O 0.005 and 0.000 μB.", "In the calculated order, spins are opposed in all of the Ir–Mn pairs at 2.92 Å. The real crystal's pattern can be another.", "The remaining notes are on the crystal's structure and ground state.", "The magnetic order is undecided, since the lowest states are too close to rank with confidence.", "Spin–orbit coupling takes the ground state's density of states at the Fermi level from 0.23 to 0.17 per eV per atom."]}, "run_times": {"this_property": ["r²SCAN single point with force-theorem magnetic anisotropy, 2 runs (18 atoms, 256 k-points, spin-polarised): 94 s and 14 min (2,048-point k-mesh for the non-self-consistent bands) on 16 vCPUs (Intel Xeon).", "pymatgen, Ewald sums of magnetic dipoles: 2 s on 4 vCPUs (AMD EPYC).", "Together these used 4.0 vCPU-hours."]}}